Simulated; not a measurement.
{"pair": "Ge–Os", "atomic_numbers": [32, 76], "series": ["Short-range repulsion between Ge and another atom", "Short-range repulsion between Os and another atom"], "about": "The energy of two neutral atoms as they're pushed together, over that of the separate atoms in the same method. It sets how an ion scatters and slows in plasma etching, sputtering and implantation. Each value is that of the lowest electronic state found with the nuclei at rest. A real collision can be too fast to stay in that state, and can eject electrons, and in a solid the neighbours change the last few eV.", "method": "All-electron calculations in PySCF, spin-unrestricted, with scalar relativity (spin-free X2C), Gaussian nuclei, density fitting and no spin–orbit coupling. The basis is Dyall's uncontracted all-electron triple-zeta one, to which we added even-tempered diffuse functions, and d and f functions in its gaps. It has no counterpoise correction. Of the functionals, r²SCAN is the main one, and only ωB97M-V has a term for dispersion.", "search": "At each distance r²SCAN searched the spins and the numbers of filled σ, π, δ and φ orbitals, in the like double-zeta basis, with real orbitals and the symmetry C2v. It moved one electron at a time, tried the neighbouring distances' configurations and orbitals, and tried opposite spins on the two atoms. The other methods ranked up to twelve of its configurations within 2 eV of its lowest, in that basis. Its own lowest few and each of theirs were then run in the triple-zeta basis, where each method gives its lowest. They all start from r²SCAN's orbitals, so they can miss a state that it puts higher or lacks, as where Hartree–Fock would part the two spins further, or slide into another of the same symmetry. No solution's stability was tested, so one may be a saddle point, and too high. For each free atom, up to eight within 2 eV were run in every method. A d-block atom was also run from every high-spin filling of its s and d orbitals, and of their hybrids. Under about 100 eV, Hartree–Fock then made a like search of its own for the pair, and gives the lower of its two results. MP2 and CCSD(T) weren't run on that search's states.", "correlated_methods": "CCSD(T) is unrestricted MP2 in the triple-zeta basis, plus the difference between CCSD(T) and MP2 in the double-zeta one, without its highest empty orbitals. For the pair it's the lowest over the configurations that are lowest in r²SCAN, ωB97M-V or MP2. A run with an amplitude over 0.6 has broken down, and isn't counted, for the pair or for an atom. CCSD(T) also needs the same Hartree–Fock determinant in both bases. So under 100 eV it isn't given where a jump in the difference between their MP2 correlation energies suggests otherwise, as at about 0.2% of points. MP2 and CCSD(T) correlate the outer 42 of the 108 electrons, and are given only at distances where a gap still lies between those and the rest. In MP2 tests of four heavy pairs that freeze shallow shells, that raised the repulsion by up to 4% at 20 to 110 eV, and by up to 16% at a few eV.", "formulas": "ZBL, Kr–C and Molière aren't calculations of this pair. They're the general screened Coulomb formulas that simulators of sputtering and implantation use, with the last two on Firsov's screening length, as in SDTrimSP's manual (Mutzke et al., report IPP 2019-02).", "numerical_checks": "A sample of 89 pairs was searched again, about twice as widely. Atoms with open d shells are the hardest to search, and there is one such atom in 39 of those pairs, and two in 14. Of the sample's 1845 distances, the second search was over 0.05 eV lower at 5 (at worst by 0.08 eV, for Mg–La at 2.2 Å, or 4% of its energy of 2.11 eV), and the first at 4 (at worst by 0.12 eV, for Br–Zr at 2 Å, or 7.1% of its energy of -1.67 eV). At 24 test geometries of 12 pairs, a much finer grid, exact integrals on the same density, and dropping fewer nearly dependent functions each moved r²SCAN's repulsion by at most 0.004 eV, and at most 0.7%.", "lab_check": "This sort of pair hasn't been checked against measurements, which we have only for pairs of noble gases. Pairs of noble gases missed our check against 26 curves of 14 pairs, which were fitted to the scattering of fast beams between 1954 and 1974, and mostly come from one review (Leonas, Sov. Phys. Usp. 15, 266 (1973)). At the middles of those curves, from 0.4 to 78 eV, r²SCAN's closest approach is off by a mean 5.4% (the mark was 5%, the signed mean is +3.7% and the worst 13%), CCSD(T)'s by 5.4% and the ZBL formula's by 9.7%. In its changes between pairs, of a mean 0.61 Å, r²SCAN is off by 21% (the mark was a third), with the right sign in 219 of the 222 over 0.1 Å.", "doubts": ["All the methods lack spin–orbit coupling, which is strong in Os. In rough tests of six pairs with W, Pt, Pb or Bi (smeared r²SCAN without spin, in the double-zeta basis), it raised the repulsion by 8 to 48% at 2 to 5 eV, and moved it by up to 5% near 35 eV, and by at most 0.6% over 200 eV. So the last few eV are probably too low, and the free atom's spin needn't be the real one's.", "Some of these results are doubtful; see the notes after them."], "free_atoms_in_r²SCAN": {"Ge": {"spin": 2, "highest_filled_level_eV": -4.69}, "Os": {"spin": 4, "highest_filled_level_eV": -5.02}}, "energies_eV": [{"distance_Å": 0.35, "r²SCAN": 8385.9, "LDA": 8367.5, "PBE0": 8380.8, "ωB97M-V": 8385.3, "Hartree–Fock": 8386.7, "ZBL": 9296.4, "Kr–C": 8450.9, "Molière": 9583.3}, {"distance_Å": 0.4, "r²SCAN": 5707.0, "LDA": 5692.5, "PBE0": 5703.6, "ωB97M-V": 5707.3, "Hartree–Fock": 5708.9, "ZBL": 6409.4, "Kr–C": 5778.1, "Molière": 6853.2}, {"distance_Å": 0.45, "r²SCAN": 4017.8, "LDA": 4005.8, "PBE0": 4015.5, "ωB97M-V": 4018.7, "Hartree–Fock": 4021.2, "ZBL": 4543.8, "Kr–C": 4057.1, "Molière": 5005.3}, {"distance_Å": 0.5, "r²SCAN": 2885.4, "LDA": 2874.8, "PBE0": 2883.8, "ωB97M-V": 2886.5, "Hartree–Fock": 2890.9, "ZBL": 3294.8, "Kr–C": 2912.0, "Molière": 3712.8}, {"distance_Å": 0.6, "r²SCAN": 1508.9, "LDA": 1501.6, "PBE0": 1508.2, "ωB97M-V": 1510.0, "Hartree–Fock": 1512.7, "ZBL": 1825.8, "Kr–C": 1581.1, "Molière": 2111.2}, {"distance_Å": 0.7, "r²SCAN": 827.6, "LDA": 822.2, "PBE0": 827.5, "ωB97M-V": 828.7, "Hartree–Fock": 830.9, "ZBL": 1066.5, "Kr–C": 905.3, "Molière": 1237.8}, {"distance_Å": 0.8, "r²SCAN": 482.0, "LDA": 477.5, "PBE0": 482.1, "ωB97M-V": 483.0, "Hartree–Fock": 486.1, "ZBL": 647.9, "Kr–C": 538.6, "Molière": 741.5}, {"distance_Å": 0.9, "r²SCAN": 292.4, "LDA": 288.3, "PBE0": 292.7, "ωB97M-V": 293.4, "Hartree–Fock": 297.5, "MP2": 290.4, "CCSD(T)": 292.1, "ZBL": 406.0, "Kr–C": 329.5, "Molière": 451.3}, {"distance_Å": 1.0, "r²SCAN": 180.9, "LDA": 177.2, "PBE0": 181.3, "ωB97M-V": 181.9, "Hartree–Fock": 186.7, "MP2": 179.2, "CCSD(T)": 181.0, "ZBL": 261.1, "Kr–C": 205.7, "Molière": 278.2}, {"distance_Å": 1.1, "r²SCAN": 113.0, "LDA": 109.6, "PBE0": 113.5, "ωB97M-V": 114.0, "Hartree–Fock": 119.0, "MP2": 111.6, "CCSD(T)": 113.3, "ZBL": 171.8, "Kr–C": 130.4, "Molière": 173.2}, {"distance_Å": 1.2, "r²SCAN": 70.88, "LDA": 67.89, "PBE0": 71.43, "ωB97M-V": 71.95, "Hartree–Fock": 76.74, "MP2": 69.54, "CCSD(T)": 71.25, "ZBL": 115.3, "Kr–C": 83.68, "Molière": 108.7}, {"distance_Å": 1.3, "r²SCAN": 44.36, "LDA": 41.69, "PBE0": 44.8, "ωB97M-V": 45.24, "Hartree–Fock": 49.43, "MP2": 43.34, "CCSD(T)": 44.79, "ZBL": 78.85, "Kr–C": 54.18, "Molière": 68.73}, {"distance_Å": 1.4, "r²SCAN": 26.72, "LDA": 24.55, "PBE0": 27.2, "ωB97M-V": 27.67, "Hartree–Fock": 31.64, "MP2": 25.92, "CCSD(T)": 27.25, "ZBL": 54.83, "Kr–C": 35.33, "Molière": 43.71}, {"distance_Å": 1.5, "r²SCAN": 15.12, "LDA": 13.12, "PBE0": 15.52, "ωB97M-V": 15.97, "Hartree–Fock": 19.78, "MP2": 14.38, "CCSD(T)": 15.64, "ZBL": 38.71, "Kr–C": 23.18, "Molière": 27.94}, {"distance_Å": 1.6, "r²SCAN": 7.57, "LDA": 5.731, "PBE0": 7.959, "ωB97M-V": 8.418, "Hartree–Fock": 12.15, "MP2": 6.956, "CCSD(T)": 8.125, "ZBL": 27.71, "Kr–C": 15.29, "Molière": 17.94}, {"distance_Å": 1.8, "r²SCAN": -0.441, "LDA": -2.184, "PBE0": -0.082, "ωB97M-V": 0.304, "Hartree–Fock": 3.775, "MP2": -0.854, "CCSD(T)": -0.107, "ZBL": 14.72, "Kr–C": 6.73, "Molière": 7.477}, {"distance_Å": 2.0, "r²SCAN": -3.409, "LDA": -5.068, "PBE0": -3.105, "ωB97M-V": -2.68, "Hartree–Fock": 0.316, "MP2": -3.546, "CCSD(T)": -3.051, "ZBL": 8.128, "Kr–C": 3.002, "Molière": 3.156}], "closest_approach": {"about": "The turning point of a head-on collision with that energy in the centre-of-mass frame, by interpolating each method's energies.", "values": [{"energy_eV": 1, "distance_Å": {"r²SCAN": 1.746, "LDA": 1.696, "PBE0": 1.758, "ωB97M-V": 1.772, "Hartree–Fock": 1.922, "MP2": 1.73, "CCSD(T)": 1.757, "ZBL": 2.782, "Kr–C": 2.276, "Molière": 2.27}, "formulas'_errors_in_%_of_r²SCAN's_distance": {"ZBL": 59.3, "Kr–C": 30.4, "Molière": 30.0}, "of_the_methods_but_Hartree–Fock": {"spread_in_%_of_r²SCAN's_distance": 4.4, "against_ZBL": "all stop the atoms closer together"}}, {"energy_eV": 3, "distance_Å": {"r²SCAN": 1.69, "LDA": 1.651, "PBE0": 1.7, "ωB97M-V": 1.71, "Hartree–Fock": 1.827, "MP2": 1.677, "CCSD(T)": 1.7, "ZBL": 2.359, "Kr–C": 2.0, "Molière": 2.012}, "formulas'_errors_in_%_of_r²SCAN's_distance": {"ZBL": 39.6, "Kr–C": 18.3, "Molière": 19.0}, "of_the_methods_but_Hartree–Fock": {"spread_in_%_of_r²SCAN's_distance": 3.5, "against_ZBL": "all stop the atoms closer together"}}, {"energy_eV": 10, "distance_Å": {"r²SCAN": 1.563, "LDA": 1.537, "PBE0": 1.569, "ωB97M-V": 1.575, "Hartree–Fock": 1.638, "MP2": 1.554, "CCSD(T)": 1.571, "ZBL": 1.929, "Kr–C": 1.703, "Molière": 1.733}, "formulas'_errors_in_%_of_r²SCAN's_distance": {"ZBL": 23.4, "Kr–C": 9.0, "Molière": 10.9}, "of_the_methods_but_Hartree–Fock": {"spread_in_%_of_r²SCAN's_distance": 2.5, "against_ZBL": "all stop the atoms closer together"}}, {"energy_eV": 30, "distance_Å": {"r²SCAN": 1.378, "LDA": 1.364, "PBE0": 1.381, "ωB97M-V": 1.384, "Hartree–Fock": 1.412, "MP2": 1.373, "CCSD(T)": 1.381, "ZBL": 1.576, "Kr–C": 1.439, "Molière": 1.484}, "formulas'_errors_in_%_of_r²SCAN's_distance": {"ZBL": 14.4, "Kr–C": 4.4, "Molière": 7.7}, "of_the_methods_but_Hartree–Fock": {"spread_in_%_of_r²SCAN's_distance": 1.5, "against_ZBL": "all stop the atoms closer together"}}, {"energy_eV": 100, "distance_Å": {"r²SCAN": 1.126, "LDA": 1.119, "PBE0": 1.127, "ωB97M-V": 1.128, "Hartree–Fock": 1.139, "MP2": 1.123, "CCSD(T)": 1.127, "ZBL": 1.237, "Kr–C": 1.16, "Molière": 1.218}, "formulas'_errors_in_%_of_r²SCAN's_distance": {"ZBL": 9.8, "Kr–C": 3.0, "Molière": 8.2}, "of_the_methods_but_Hartree–Fock": {"spread_in_%_of_r²SCAN's_distance": 0.8, "against_ZBL": "all stop the atoms closer together"}}, {"energy_eV": 300, "distance_Å": {"r²SCAN": 0.895, "LDA": 0.892, "PBE0": 0.895, "ωB97M-V": 0.895, "Hartree–Fock": 0.898, "ZBL": 0.968, "Kr–C": 0.92, "Molière": 0.984}, "formulas'_errors_in_%_of_r²SCAN's_distance": {"ZBL": 8.2, "Kr–C": 2.8, "Molière": 10.0}, "of_the_methods_but_Hartree–Fock": {"spread_in_%_of_r²SCAN's_distance": 0.4, "against_ZBL": "all stop the atoms closer together"}}, {"energy_eV": 1000, "distance_Å": {"r²SCAN": 0.667, "LDA": 0.666, "PBE0": 0.667, "ωB97M-V": 0.668, "Hartree–Fock": 0.668, "ZBL": 0.713, "Kr–C": 0.682, "Molière": 0.741}, "formulas'_errors_in_%_of_r²SCAN's_distance": {"ZBL": 6.8, "Kr–C": 2.1, "Molière": 11.1}, "of_the_methods_but_Hartree–Fock": {"spread_in_%_of_r²SCAN's_distance": 0.2, "against_ZBL": "all stop the atoms closer together"}}, {"energy_eV": 3000, "distance_Å": {"r²SCAN": 0.4941, "LDA": 0.4936, "PBE0": 0.494, "ωB97M-V": 0.4942, "Hartree–Fock": 0.4944, "ZBL": 0.515, "Kr–C": 0.4954, "Molière": 0.537}, "formulas'_errors_in_%_of_r²SCAN's_distance": {"ZBL": 4.3, "Kr–C": 0.3, "Molière": 8.7}, "of_the_methods_but_Hartree–Fock": {"spread_in_%_of_r²SCAN's_distance": 0.1, "against_ZBL": "all stop the atoms closer together"}}]}, "momentum_transfer_cross_section": {"about": "The classical scattering integral of 1 − cos θ over the impact area, at that energy in the centre-of-mass frame, by our own quadrature. A calculated curve counts only where it's positive, so the pair's attraction is left out. The nuclear stopping is the energy that the moving atom loses to one at rest, integrated over the impact area, and so is that area times half its loss in a head-on collision. It's for the elements' mean masses, and leaves out electronic stopping.", "values": [{"energy_eV": 100, "area_Å²": {"r²SCAN": 4.58, "LDA": 4.52, "PBE0": 4.6, "ωB97M-V": 4.61, "Hartree–Fock": 4.7, "MP2": 4.56, "CCSD(T)": 4.59, "ZBL": 5.55, "Kr–C": 4.81, "Molière": 5.24}, "formulas'_errors_in_%_of_r²SCAN's_area": {"ZBL": 21.0, "Kr–C": 5.0, "Molière": 14.3}, "nuclear_stopping": {"Ge on Os": {"energy_in_the_laboratory_eV": 138, "eV_Å²": {"r²SCAN": 253.0, "ZBL": 307.0}}, "Os on Ge": {"energy_in_the_laboratory_eV": 362, "eV_Å²": {"r²SCAN": 664.0, "ZBL": 803.0}}}}, {"energy_eV": 300, "area_Å²": {"r²SCAN": 2.97, "LDA": 2.94, "PBE0": 2.97, "ωB97M-V": 2.97, "Hartree–Fock": 3.0, "ZBL": 3.47, "Kr–C": 3.11, "Molière": 3.51}, "formulas'_errors_in_%_of_r²SCAN's_area": {"ZBL": 16.8, "Kr–C": 4.8, "Molière": 18.4}, "nuclear_stopping": {"Ge on Os": {"energy_in_the_laboratory_eV": 415, "eV_Å²": {"r²SCAN": 492.0, "ZBL": 574.0}}, "Os on Ge": {"energy_in_the_laboratory_eV": 1086, "eV_Å²": {"r²SCAN": 1290.0, "ZBL": 1500.0}}}}, {"energy_eV": 1000, "area_Å²": {"r²SCAN": 1.69, "LDA": 1.68, "PBE0": 1.69, "ωB97M-V": 1.69, "Hartree–Fock": 1.69, "ZBL": 1.94, "Kr–C": 1.77, "Molière": 2.08}, "formulas'_errors_in_%_of_r²SCAN's_area": {"ZBL": 14.9, "Kr–C": 5.0, "Molière": 23.0}, "nuclear_stopping": {"Ge on Os": {"energy_in_the_laboratory_eV": 1382, "eV_Å²": {"r²SCAN": 932.0, "ZBL": 1070.0}}, "Os on Ge": {"energy_in_the_laboratory_eV": 3619, "eV_Å²": {"r²SCAN": 2440.0, "ZBL": 2810.0}}}}, {"energy_eV": 3000, "area_Å²": {"r²SCAN": 0.952, "LDA": 0.95, "PBE0": 0.951, "ωB97M-V": 0.952, "Hartree–Fock": 0.952, "ZBL": 1.05, "Kr–C": 0.971, "Molière": 1.15}, "formulas'_errors_in_%_of_r²SCAN's_area": {"ZBL": 10.7, "Kr–C": 2.0, "Molière": 21.0}, "nuclear_stopping": {"Ge on Os": {"energy_in_the_laboratory_eV": 4145, "eV_Å²": {"r²SCAN": 1580.0, "ZBL": 1750.0}}, "Os on Ge": {"energy_in_the_laboratory_eV": 10857, "eV_Å²": {"r²SCAN": 4130.0, "ZBL": 4580.0}}}}]}, "electronic_states": {"about": "In r²SCAN. The screening is the energy as a share of the bare nuclei's repulsion. The spin is the excess of electrons with one spin over those with the other, or 2S. Where S² is well over S(S + 1), the determinant mixes several spin states, and its spin needn't be the true ground state's. Other methods' spins are given where their lowest configuration's differs. A dipole is positive if the second atom's end is. The next configuration's energy is over the lowest's, and is given only where one that was run lies within 1 eV. It has to differ in its numbers of σ, π, δ or φ electrons, or of doubly filled orbitals.", "values": [{"distance_Å": 0.35, "screening": 0.0838, "electrons": "39 σ, 45 π, 20 δ, 4 φ", "spin": 2, "S²": 2.0, "highest_filled_level_eV": -2.63, "dipole_D": 0.53, "spin_in_other_methods": {"LDA": 0}, "next_configuration_eV": 0.28, "starts_tried": 16}, {"distance_Å": 0.4, "screening": 0.0652, "electrons": "39 σ, 45 π, 20 δ, 4 φ", "spin": 2, "S²": 2.0, "highest_filled_level_eV": -2.94, "dipole_D": 1.53, "next_configuration_eV": 0.04, "starts_tried": 16}, {"distance_Å": 0.45, "screening": 0.0516, "electrons": "39 σ, 45 π, 20 δ, 4 φ", "spin": 2, "S²": 2.0, "highest_filled_level_eV": -3.11, "dipole_D": -1.09, "next_configuration_eV": 0.13, "starts_tried": 16}, {"distance_Å": 0.5, "screening": 0.0412, "electrons": "40 σ, 44 π, 20 δ, 4 φ", "spin": 0, "S²": 0.0, "highest_filled_level_eV": -3.68, "dipole_D": -2.0, "next_configuration_eV": 0.8, "starts_tried": 9}, {"distance_Å": 0.6, "screening": 0.0259, "electrons": "40 σ, 44 π, 20 δ, 4 φ", "spin": 0, "S²": 0.0, "highest_filled_level_eV": -4.94, "dipole_D": -1.61, "starts_tried": 8}, {"distance_Å": 0.7, "screening": 0.0165, "electrons": "40 σ, 44 π, 20 δ, 4 φ", "spin": 0, "S²": 0.0, "highest_filled_level_eV": -4.91, "dipole_D": -1.34, "starts_tried": 7}, {"distance_Å": 0.8, "screening": 0.011, "electrons": "40 σ, 44 π, 20 δ, 4 φ", "spin": 0, "S²": 0.0, "highest_filled_level_eV": -4.9, "dipole_D": -1.17, "starts_tried": 7}, {"distance_Å": 0.9, "screening": 0.00751, "electrons": "40 σ, 44 π, 20 δ, 4 φ", "spin": 0, "S²": 0.0, "highest_filled_level_eV": -4.9, "dipole_D": -1.04, "starts_tried": 7}, {"distance_Å": 1.0, "screening": 0.00517, "electrons": "40 σ, 44 π, 20 δ, 4 φ", "spin": 0, "S²": 0.0, "highest_filled_level_eV": -4.9, "dipole_D": -0.84, "starts_tried": 8}, {"distance_Å": 1.1, "screening": 0.00355, "electrons": "40 σ, 44 π, 20 δ, 4 φ", "spin": 0, "S²": 0.0, "highest_filled_level_eV": -4.86, "dipole_D": -0.55, "starts_tried": 8}, {"distance_Å": 1.2, "screening": 0.00243, "electrons": "40 σ, 44 π, 20 δ, 4 φ", "spin": 0, "S²": 0.0, "highest_filled_level_eV": -4.71, "dipole_D": -0.27, "spin_in_other_methods": {"Hartree–Fock": 2}, "next_configuration_eV": 0.62, "starts_tried": 28}, {"distance_Å": 1.3, "screening": 0.00165, "electrons": "40 σ, 44 π, 20 δ, 4 φ", "spin": 0, "S²": 0.49, "highest_filled_level_eV": -4.58, "dipole_D": -0.31, "spin_in_other_methods": {"Hartree–Fock": 2}, "next_configuration_eV": 0.02, "starts_tried": 38}, {"distance_Å": 1.4, "screening": 0.00107, "electrons": "41 σ, 44 π, 19 δ, 4 φ", "spin": 2, "S²": 2.02, "highest_filled_level_eV": -4.82, "dipole_D": -0.75, "next_configuration_eV": 0.47, "starts_tried": 32}, {"distance_Å": 1.5, "screening": 0.000648, "electrons": "41 σ, 44 π, 19 δ, 4 φ", "spin": 2, "S²": 2.02, "highest_filled_level_eV": -4.89, "dipole_D": -0.14, "next_configuration_eV": 0.92, "starts_tried": 28}, {"distance_Å": 1.6, "screening": 0.000346, "electrons": "41 σ, 44 π, 19 δ, 4 φ", "spin": 2, "S²": 2.02, "highest_filled_level_eV": -4.67, "dipole_D": 0.55, "next_configuration_eV": 0.31, "starts_tried": 37}, {"distance_Å": 1.8, "screening": -2.27e-05, "electrons": "41 σ, 44 π, 19 δ, 4 φ", "spin": 2, "S²": 2.03, "highest_filled_level_eV": -4.82, "dipole_D": 0.86, "spin_in_other_methods": {"MP2": 0}, "next_configuration_eV": 0.09, "starts_tried": 37}, {"distance_Å": 2.0, "screening": -0.000195, "electrons": "42 σ, 44 π, 18 δ, 4 φ", "spin": 2, "S²": 2.08, "highest_filled_level_eV": -4.76, "dipole_D": 0.76, "spin_in_other_methods": {"MP2": 0}, "next_configuration_eV": 0.14, "starts_tried": 35}]}, "convergence_with_the_basis": [{"distance_Å": 0.5, "r²SCAN_eV": {"double_zeta": 2917.2, "triple_zeta": 2885.4, "quadruple_zeta": 2879.9}, "triple_over_quadruple_in_%": 0.2}, {"distance_Å": 0.9, "r²SCAN_eV": {"double_zeta": 296.2, "triple_zeta": 292.4, "quadruple_zeta": 290.7}, "triple_over_quadruple_in_%": 0.6}, {"distance_Å": 1.4, "r²SCAN_eV": {"double_zeta": 27.02, "triple_zeta": 26.72, "quadruple_zeta": 26.54}, "triple_over_quadruple_in_%": 0.7}, {"distance_Å": 1.6, "r²SCAN_eV": {"double_zeta": 7.689, "triple_zeta": 7.57, "quadruple_zeta": 7.507}, "triple_over_quadruple_in_%": 0.8}], "against_VASP": {"about": "How close VASP's PAW files can come. These are other runs than those above: r²SCAN without spin and with Fermi smearing of 0.3 eV, for the pair and its atoms, so that both codes treat spin and occupations alike. The values are free energies. VASP had its PBE-made files, a cubic box of 11 Å and the stated cutoff. Its error is against PySCF with all electrons, and includes those of its frozen cores, its overlapping spheres, its cutoff and its box, and that of PySCF's basis. The box's reached 3.5% in tests with Cs, at 3 eV. VASP's error is given as a percentage only where the all-electron repulsion is over 3 eV. A null is a run that didn't converge or finish, as VASP's may not where its spheres overlap far.", "values": [{"distance_Å": 1.1, "all_electrons_eV": 111.2, "VASP_eV": {"Ge and Os at 400 eV": 53.84, "Ge_d and Os_pv at 400 eV": 106.6, "Ge_sv_GW and Os_sv_GW at 900 eV": 143.4}, "error_in_%": {"Ge and Os at 400 eV": -51.6, "Ge_d and Os_pv at 400 eV": -4.1, "Ge_sv_GW and Os_sv_GW at 900 eV": 29.0}}, {"distance_Å": 1.2, "all_electrons_eV": 69.01, "VASP_eV": {"Ge and Os at 400 eV": 37.71, "Ge_d and Os_pv at 400 eV": 65.68, "Ge_sv_GW and Os_sv_GW at 900 eV": 82.51}, "error_in_%": {"Ge and Os at 400 eV": -45.3, "Ge_d and Os_pv at 400 eV": -4.8, "Ge_sv_GW and Os_sv_GW at 900 eV": 19.6}}, {"distance_Å": 1.3, "all_electrons_eV": 42.29, "VASP_eV": {"Ge and Os at 400 eV": 25.74, "Ge_d and Os_pv at 400 eV": 39.94, "Ge_sv_GW and Os_sv_GW at 900 eV": 47.49}, "error_in_%": {"Ge and Os at 400 eV": -39.1, "Ge_d and Os_pv at 400 eV": -5.5, "Ge_sv_GW and Os_sv_GW at 900 eV": 12.3}}, {"distance_Å": 1.4, "all_electrons_eV": 24.84, "VASP_eV": {"Ge and Os at 400 eV": 16.64, "Ge_d and Os_pv at 400 eV": 23.47, "Ge_sv_GW and Os_sv_GW at 900 eV": 26.79}, "error_in_%": {"Ge and Os at 400 eV": -33.0, "Ge_d and Os_pv at 400 eV": -5.5, "Ge_sv_GW and Os_sv_GW at 900 eV": 7.9}}, {"distance_Å": 1.5, "all_electrons_eV": 13.36, "VASP_eV": {"Ge and Os at 400 eV": 9.607, "Ge_d and Os_pv at 400 eV": 12.74, "Ge_sv_GW and Os_sv_GW at 900 eV": 14.13}, "error_in_%": {"Ge and Os at 400 eV": -28.1, "Ge_d and Os_pv at 400 eV": -4.6, "Ge_sv_GW and Os_sv_GW at 900 eV": 5.8}}, {"distance_Å": 1.6, "all_electrons_eV": 5.849, "VASP_eV": {"Ge and Os at 400 eV": 4.262, "Ge_d and Os_pv at 400 eV": 5.677, "Ge_sv_GW and Os_sv_GW at 900 eV": 6.201}, "error_in_%": {"Ge and Os at 400 eV": -27.1, "Ge_d and Os_pv at 400 eV": -2.9, "Ge_sv_GW and Os_sv_GW at 900 eV": 6.0}}, {"distance_Å": 1.8, "all_electrons_eV": -2.013, "VASP_eV": {"Ge and Os at 400 eV": -2.27, "Ge_d and Os_pv at 400 eV": -1.954, "Ge_sv_GW and Os_sv_GW at 900 eV": -1.928}}, {"distance_Å": 2.0, "all_electrons_eV": -4.832, "VASP_eV": {"Ge and Os at 400 eV": -4.9, "Ge_d and Os_pv at 400 eV": -4.801, "Ge_sv_GW and Os_sv_GW at 900 eV": -4.815}}, {"distance_Å": 2.2, "all_electrons_eV": -5.399, "VASP_eV": {"Ge and Os at 400 eV": -5.429, "Ge_d and Os_pv at 400 eV": -5.386, "Ge_sv_GW and Os_sv_GW at 900 eV": -5.398}}, {"distance_Å": 2.4, "all_electrons_eV": -4.999, "VASP_eV": {"Ge and Os at 400 eV": -5.006, "Ge_d and Os_pv at 400 eV": -4.988, "Ge_sv_GW and Os_sv_GW at 900 eV": -5.003}}]}, "notes_on_the_results": {"doubts": ["At 1.3 Å a coupled-cluster amplitude is over 0.25, so one determinant describes the pair poorly, and MP2 and CCSD(T) are less sure there."]}, "run_times": ["a free atom's levels in PySCF, in r²SCAN and then Hartree–Fock, to choose its frozen core, 2 runs (1 atoms): 3 to 20 s each on 16 vCPUs (AMD EPYC).", "all-electron runs of a free atom in PySCF: a search of its configurations in r²SCAN, and then LDA, PBE0, ωB97M-V, Hartree–Fock, MP2 and CCSD(T), 2 runs (1 atoms): 18 to 362 s each on 16 vCPUs (AMD EPYC).", "all-electron runs of the pair at each distance in PySCF: a search of its configurations in r²SCAN, and then LDA, PBE0, ωB97M-V, Hartree–Fock, MP2 and CCSD(T) (2 atoms): 10,866 s on 32 vCPUs (Intel Xeon).", "a search of the pair's configurations, in all-electron Hartree–Fock in PySCF (2 atoms): 2,794 s on 32 vCPUs (AMD EPYC).", "all-electron runs of a free atom in PySCF, from each high-spin filling of its s and d orbitals: r²SCAN, LDA, PBE0, ωB97M-V, Hartree–Fock, MP2 and CCSD(T) (1 atoms): 756 s on 16 vCPUs (AMD EPYC).", "all-electron r²SCAN single points without spin in PySCF, of the pair and its atoms (2 atoms): 238 s on 16 vCPUs (AMD EPYC)."]}